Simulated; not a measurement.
{"formula": "La2TiPd9", "space_group": "P4/mmm", "property": "Bader charges", "method": {"name": "r²SCAN, with Bader's analysis of the density", "program": "our DFT code", "known_error": "In our tests on over 100 crystals, our DFT code's and VASP's mean charges of an element differed by 0.01 e in the median, and by about 0.3 e at most, in perchlorates, where our DFT code's match a calculation with all the electrons."}, "notes": ["Sites are numbered by element in the order of the structure's list, and are given only where an element's atoms differ by 0.05 e or more.", "A Bader charge is not an oxidation state: in a salt it's usually smaller, and in an alloy it also counts how the atoms share the space.", "Our own script averages the atoms' charges, and gives any maximum of the density on a bond between two like atoms of a non-metal or metalloid to those atoms.", "Electrons between the atoms, as in an electride, count as an atom's unless the density has a maximum there."], "values": {"mean_charges_e": {"La": 1.45, "Ti": 1.58, "Pd": -0.5}, "charges_of_unlike_sites_e": {"Pd1": -0.39, "Pd2": -0.49, "Pd3": -0.52, "Pd4": -0.52}, "mean_basin_volumes_Å3": {"La": 17.9, "Ti": 9.9, "Pd": 17.9}}, "structure": {"cell": {"a": 4.109, "c": 12.259}, "sites": [["La", "2g", 0, 0, 0.3266], ["Ti", "1a", 0, 0, 0], ["Pd", "1c", 0.5, 0.5, 0], ["Pd", "2e", 0, 0.5, 0.5], ["Pd", "2h", 0.5, 0.5, 0.3233], ["Pd", "4i", 0, 0.5, 0.1459]], "relaxed_in": "r²SCAN", "starting_structure": "a calculated one from the Alexandria database"}, "ground_state": {"method": "r²SCAN", "program": "our DFT code", "energy_above_hull_meV_per_atom": 21, "magnetic_order": "none"}, "run_times": {"this_property": ["Our DFT code, r²SCAN single point with Bader charges (12 atoms, 432 k-points): 35 s on 4 vCPUs (AMD EPYC)."]}}